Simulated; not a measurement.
{"formula": "Ta6CoAs2", "space_group": "P-62m", "property": "plasma frequency and Fermi velocity", "method": {"name": "r²SCAN", "program": "The DFT code and BoltzTraP2 26.3.1", "known_error": "In our tests on 28 metals, its plasma frequencies missed the measured ones by 13% in the median and were mostly too high, most of all in the magnets Fe and FeSn, at 1.7 and 2.6 times the measured."}, "notes": ["BoltzTraP2 interpolated the bands from 294 irreducible k-points. The sums over the Fermi surface are at 300 K, without spin–orbit coupling. The plasma frequency is Drude's, unscreened. All electrons are taken to have one mean free path λ, which isn't calculated. Correlations that make electrons heavier are left out.", "The remaining notes are on the crystal's structure and ground state.", "r²SCAN puts the magnetic metals Cr, Fe and Co too low in energy beside many of their compounds, so one that has been made can seem unstable, most of all where that element is among its competing phases."], "values": {"plasma_frequency_eV": 3.33, "rms_fermi_velocity_1e5_m_per_s": 2.93, "resistivity_times_mean_free_path_1e-16_ohm_m2": 14.1, "lowest_plasma_frequency_eV": 3.11, "highest_plasma_frequency_eV": 3.74, "resistivity_times_mean_free_path_along_best_axis_1e-16_ohm_m2": 10.7, "resistivity_times_mean_free_path_along_worst_axis_1e-16_ohm_m2": 16.8}, "structure": {"cell": {"a": 7.01, "c": 3.454}, "sites": [["Ta", "3f", 0.4081, 0, 0], ["Ta", "3g", 0.753, 0, 0.5], ["Co", "1a", 0, 0, 0], ["As", "2d", "1/3", "2/3", 0.5]], "relaxed_in": "r²SCAN", "starting_structure": "a calculated one from the Alexandria database"}, "ground_state": {"method": "r²SCAN", "program": "dft", "energy_above_hull_meV_per_atom": 98, "magnetic_order": "none"}, "notes_on_the_results": {"notes": ["The plasma frequency is 3.11 eV in the ab plane and 3.74 along c, with a root mean square of 3.33. On their own k-mesh, these sums have 0.81 states per eV and atom at the Fermi level.", "The resistivity times λ is 16.8 × 10⁻¹⁶ Ω m² in the ab plane and 10.7 along c, with a harmonic mean of 14.1."]}, "run_times": {"this_property": ["r²SCAN single point with band energies, 2 runs (9 atoms, 432 k-points): 27 s (bands at 64 k-points) and 35 s (bands at 140 k-points) on 4 vCPUs (AMD EPYC).", "r²SCAN single point with band energies, 3 runs (9 atoms, 432 k-points): from 10 s (bands at 294 k-points) to 17 s (bands at 320 k-points) on 16 vCPUs, summing to 42 s.", "BoltzTraP2, band interpolation and Boltzmann transport, 3 runs (9 atoms, 7 bands): from 3 s (64 irreducible k-points) to 4 s (294 irreducible k-points) on 4 vCPUs (AMD EPYC), summing to 10 s.", "Together these used 16 vCPU-minutes."]}}